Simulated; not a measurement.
{"formula": "Ag6SiO4(SeO4)", "space_group": "I4_1/amd", "property": "electric field gradients and quadrupole couplings", "method": {"name": "r²SCAN", "program": "dft", "known_error": "In our tests on 74 crystals, 83 quadrupole couplings of various elements lay typically 10% from the measured ones, and within 25% four times in five, though small ones can be far off."}, "notes": ["The gradients are for atoms at rest. Vzz is the tensor's principal value of largest size. A coupling is the size of eQVzz/h, for the isotope's tabulated quadrupole moment Q (Stone, IAEA, INDC(NDS)-0833, 2021). A site's number counts its element's sites in the structure's order.", "The remaining notes are on the crystal's structure and ground state.", "r²SCAN puts Cu's and Ag's filled d levels too high, so such a compound's gap is typically 0.8 to 1.5 eV too narrow, and can close."], "caution": "Some of these results are doubtful; see the notes after them.", "values": {"sites": {"Ag1": {"Vzz_1e21_V_per_m2": 5.3, "asymmetry": 0.44}, "Ag2": {"Vzz_1e21_V_per_m2": 11.7, "asymmetry": 0.9}, "Si": {"Vzz_1e21_V_per_m2": -0.06, "asymmetry": 0.0}, "Se": {"Vzz_1e21_V_per_m2": 0.93, "asymmetry": 0.0}, "O1": {"Vzz_1e21_V_per_m2": 16.2, "asymmetry": 0.05, "Vzz_axis": "towards a neighbouring Se", "isotope": "17O", "quadrupole_coupling_size_MHz": 10.0, "highest_NQR_line_MHz": 3.01}, "O2": {"Vzz_1e21_V_per_m2": 3.03, "asymmetry": 0.57, "Vzz_axis": "at 24° to its shortest bond (to Si)", "isotope": "17O", "quadrupole_coupling_size_MHz": 1.88, "highest_NQR_line_MHz": 0.534}}}, "structure": {"origin_choice": 2, "cell": {"a": 7.024, "c": 18.122}, "sites": [["Ag", "8e", 0, 0.25, 0.111], ["Ag", "16f", 0.2022, 0, 0], ["Si", "4a", 0, 0.75, 0.125], ["Se", "4b", 0, 0.25, 0.375], ["O", "16h", 0, 0.057, 0.4268], ["O", "16h", 0, 0.0577, 0.8231]], "relaxed_in": "r²SCAN", "starting_structure": "a guess, made by putting other elements into another crystal's structure, and relaxing or resizing it with learned potentials"}, "ground_state": {"method": "r²SCAN", "program": "dft", "energy_above_hull_meV_per_atom": 0, "magnetic_order": "none"}, "notes_on_the_results": {"notes": ["By Löwdin's projections, O1's p orbital along the axis of Vzz holds 1.38 electrons, and the two across it 1.81 each on average; O2's p orbital along the axis of Vzz holds 1.66 electrons, and the two across it 1.74 each on average. These counts move charge from anions to cations, so they compare only between sites with like neighbours, and to about 0.03 electron. In our tests such counts followed large changes of a gradient, but not always those of about 10%.", "At Ag1, Ag2, Si and Se, a coarser mesh of k-points may change the gradient by up to a quarter, or by 0.04 × 10²¹ V/m² where it is small.", "Where the asymmetry is near 1, Vzz's sign and axis say little."]}, "run_times": {"this_property": ["r²SCAN single point with electric field gradients, 2 runs (32 atoms): 11 s (147 k-points) and 15 s (243 k-points) on 16 vCPUs (AMD EPYC).", "r²SCAN single point (32 atoms, 200 k-points): 20 s on 16 vCPUs (AMD EPYC).", "Together these used 12 vCPU-minutes."]}}